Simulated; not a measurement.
{"formula": "Sr3Pd3Ga8", "space_group": "Immm", "property": "electric field gradients and quadrupole couplings", "method": {"name": "r²SCAN", "program": "our DFT code", "known_error": "In our tests on 74 crystals, 83 quadrupole couplings of various elements lay typically 10% from the measured ones, and within 25% four times in five, though small ones can be far off."}, "notes": ["The gradients are for atoms at rest. Vzz is the tensor's principal value of largest size. A coupling is the size of eQVzz/h, for the isotope's tabulated quadrupole moment Q (Stone, IAEA, INDC(NDS)-0833, 2021). A site's number counts its element's sites in the structure's order."], "caution": "Some of these results are doubtful; see the notes after them.", "structure": {"cell": {"a": 4.349, "b": 10.251, "c": 12.667}, "sites": [["Sr", "2a", 0, 0, 0], ["Sr", "4i", 0, 0, 0.3216], ["Pd", "2d", 0.5, 0, 0.5], ["Pd", "4h", 0, 0.2352, 0.5], ["Ga", "8l", 0, 0.2828, 0.1191], ["Ga", "8l", 0, 0.3551, 0.3231]], "relaxed_in": "r²SCAN", "starting_structure": "a calculated one from the Alexandria database"}, "values": {"sites": {"Sr1": {"Vzz_1e21_V_per_m2": -4.64, "asymmetry": 0.67, "isotope": "87Sr", "quadrupole_coupling_size_MHz": 34.2, "highest_NQR_line_MHz": 5.49}, "Sr2": {"Vzz_1e21_V_per_m2": -2.55, "asymmetry": 0.21, "isotope": "87Sr", "quadrupole_coupling_size_MHz": 18.8, "highest_NQR_line_MHz": 3.13}, "Pd1": {"Vzz_1e21_V_per_m2": -6.47, "asymmetry": 0.51, "isotope": "105Pd", "quadrupole_coupling_size_MHz": 103, "highest_NQR_line_MHz": 29.6}, "Pd2": {"Vzz_1e21_V_per_m2": 5.54, "asymmetry": 0.28, "isotope": "105Pd", "quadrupole_coupling_size_MHz": 88.5, "highest_NQR_line_MHz": 26.1}, "Ga1": {"Vzz_1e21_V_per_m2": 2.58, "asymmetry": 0.69, "Vzz_axis": "along c", "isotope": "69Ga", "quadrupole_coupling_size_MHz": 10.6, "highest_NQR_line_MHz": 5.73}, "Ga2": {"Vzz_1e21_V_per_m2": -6.59, "asymmetry": 0.78, "Vzz_axis": "towards a neighbouring Pd", "isotope": "69Ga", "quadrupole_coupling_size_MHz": 27.2, "highest_NQR_line_MHz": 14.9}}}, "ground_state": {"method": "r²SCAN", "program": "our DFT code", "energy_above_hull_meV_per_atom": 55, "magnetic_order": "none"}, "notes_on_the_results": {"notes": ["By Löwdin's projections, Ga1's p orbital along the axis of Vzz holds 0.69 electrons, and the two across it 0.77 each on average; Ga2's p orbital along the axis of Vzz holds 0.77 electrons, and the two across it 0.65 each on average. These counts move charge from anions to cations, so they compare only between sites with like neighbours, and to about 0.03 electron. In our tests an imbalance of under 0.2 electron followed the gradient poorly.", "The gradient at Pd1 and Pd2 is what is left of large parts that cancel. In our repeats of gradients over 0.3 × 10²¹ V/m² that passed our other checks, our DFT code's and VASP's sizes differed by over a quarter at 3 of 36 sites of Pd and 12 of 55 of Pt.", "At Sr1, Sr2, Pd1 and Pd2, a coarser mesh of k-points may change the gradient by up to a quarter, or by 0.04 × 10²¹ V/m² where it is small."]}, "run_times": {"this_property": ["Our DFT code, r²SCAN single point with electric field gradients, 2 runs (14 atoms): 14 s (675 k-points) and 18 s (324 k-points) on 16 vCPUs.", "Our DFT code, r²SCAN single point (14 atoms, 324 k-points): 27 s on 16 vCPUs (Intel Xeon).", "Together these used 16 vCPU-minutes."]}}